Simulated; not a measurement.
{"formula": "Rb2NaAuF6", "space_group": "I4/m", "property": "effective masses", "method": {"name": "r²SCAN without spin–orbit coupling or phonons, as the bare bands' conductivity masses, averaged over each edge's carriers at 300 K", "program": "The DFT code and BoltzTraP2 26.3.1"}, "notes": ["A carrier's mass is the harmonic mean over directions.", "The distance to the next band is the least at one k-point, among the states within 0.1 eV of the edge.", "Spin–orbit coupling on its heavy atoms can change the masses markedly.", "Values are capped at 50 mₑ. A heavier mass is only rough, and the interpolation's noise can make it far too light.", "Coordinates of k are in the reciprocal axes of the conventional cell.", "The remaining notes are on the crystal's structure and ground state.", "In our tests on compounds of Rh, Ir, Pd, Pt or Au with oxygen or a halogen, the gap in r²SCAN was typically 30 to 50% narrower than HSE06's, which may itself be too wide."], "caution": "Some of these results are doubtful; see the notes after them.", "structure": {"cell": {"a": 5.81, "c": 9.942}, "sites": [["Rb", "4d", 0, 0.5, 0.25], ["Na", "2a", 0, 0, 0], ["Au", "2b", 0, 0, 0.5], ["F", "4e", 0, 0, 0.2237], ["F", "8h", 0.2146, 0.3275, 0]], "relaxed_in": "r²SCAN", "starting_structure": "a calculated one from the Open Quantum Materials Database"}, "values": {"electron_mass_mₑ": 9.7, "electron_masses_by_direction_mₑ": {"in the ab plane": 6.5, "along c": "over 50"}, "electron_density_of_states_mass_mₑ": 12, "effective_density_of_conduction_states_at_300_K_per_cm3": 9.9e+20, "conduction_bottom_at": "zone-boundary point k = (0.5, 0.5, 0.5)", "distance_to_the_next_conduction_band_eV": 4.05, "hole_mass_mₑ": 7.8, "hole_masses_by_direction_mₑ": {"in the ab plane": 40, "along c": 3.0}, "hole_density_of_states_mass_mₑ": 21, "effective_density_of_valence_states_at_300_K_per_cm3": 2.4e+21, "valence_top_at": "near k = (0.03, 0.03, 0.28)", "distance_to_the_next_valence_band_eV": 0.38}, "ground_state": {"method": "r²SCAN", "program": "dft", "energy_above_hull_meV_per_atom": 16, "magnetic_order": "none"}, "notes_on_the_results": {"notes": ["Electrons, whose edge lies at the zone-boundary point k = (0.5, 0.5, 0.5): 6.48 mₑ in the ab plane and 600 along c, with a harmonic mean of 9.67. Their density-of-states mass, with all bands and valleys, is 11.6 mₑ. At the edge's own wavevector, the next band lies 5.09 eV higher. Among the states within 0.1 eV of the edge, that vertical distance falls to about 4.05 eV.", "The gap of these bands, 1.87 eV, is well under HSE06's with spin–orbit coupling, 3.49, so their edges may be other states than the real ones, or have other shapes."], "on_the_method": {"known_error": "We have no test on bands as narrow as its electrons' and holes', whose masses depend strongly on the functional, and whose real carriers often hop as small polarons."}}, "run_times": {"this_property": ["r²SCAN single point with band energies, 3 runs (10 atoms, 4×4×4 k-mesh): from 7 s (bands at 1 k-point) to 15 s (bands at 79 k-points) on 4 vCPUs (Intel Xeon), summing to 34 s.", "r²SCAN single point with band energies, 3 runs (10 atoms, 4×4×4 k-mesh): from 7 s to 20 s (both of those: bands at 320 k-points) on 16 vCPUs (Intel Xeon), summing to 37 s.", "BoltzTraP2, band interpolation and Boltzmann transport (10 atoms, 4 bands, 379 irreducible k-points): 5 s on 4 vCPUs (Intel Xeon).", "Together these used 12 vCPU-minutes."]}}